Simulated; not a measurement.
{"material": "amorphous InYO₃ on GaN", "family": "amorphous insulators on GaN and silicon carbide", "design": {"channel": "GaN", "host": "Y", "guest": "In", "share": 0.5, "nitrogen": 0}, "what": "one periodic stack of amorphous InYO₃ and GaN(0001), with two interfaces", "formula": "Ga120In22Y22H18N120O75", "method": "Quenched from the melt with the learned potential PET-MAD, and partly relaxed in r²SCAN with the channel's inner planes held. The barriers use this stack's line-up, HSE06 edges for the channel, and dielectric-dependent PBE0 edges for the vibrating glass. The channel is two mirrored halves, whose backs are capped with hydrogen and face each other across a gap.", "check_against_measurements": {"summary": "Barriers for holes were compared with 18 photoemission values from three groups, mostly of simple oxides on GaN. A change of insulator within one group's values was 0.63 eV off, against 1.03 eV for predicting no change, but among the metal oxides alone it was hardly better than predicting no change. Barriers for electrons failed the same check (1.6 eV off, no better than no change), and oxynitrides, the interface's own dipole and the other properties are unchecked.", "properties": {"barrier for holes": {"bar": "missed, with an error in a change of 0.63 eV, where 0.5 was allowed and predicting no change gives 1.03", "least_change_taken_as_resolved": "0.65 eV"}}, "failed": {"barrier for electrons": "an error in a change of 1.63 eV, against a bar of 0.50 and 1.60 for predicting no change"}}, "known_limit": "Against 12 measured cases on GaN and SiC, ten of this method's conduction edges were within about 0.8 eV, as often high as low. MgO's was about 3 eV too low, and that of an oxide of Al and Ti 1.5 eV too high. So a change in the barrier for electrons between insulators was no better than predicting none.", "caveats": ["By our own rule, a cell is partly crystallised if its cations' strongest Bragg peak is over half a perfect crystal's. Glassy ones have 0.15 to 0.4 of it, and some lie between.", "The hybrid's gaps of these glasses can miss those of real films by about 2 eV either way. Silica's is 9.9 eV against a measured 8.9 (Afanas'ev and Stesmans, 2000), and MgO's barriers on GaN are 2.3 eV for holes and 0.1 for electrons, against a measured 1.2 and 2.8 (Supardan and colleagues, 2019)."], "quench_ps": 13.8, "partly_crystallised": false, "strongest_bragg_peak_of_the_cations": 0.402, "barriers_ev": {"electrons": -0.512, "holes": 1.373}, "r2scan_gap_at_one_k_point_ev": 1.612, "largest_force_left_ev_angstrom": 0.052, "structure_from_learned_potential": {"lattice_angstrom": [[9.567, 5.524, 0.0], [-9.567, 5.524, 0.0], [0.0, 0.0, 47.938]], "sites_fractional": [["Ga", 0.0046, 0.5027, 0.5836], ["Ga", 0.1742, 0.8371, 0.5839], ["Ga", 0.0044, 0.0008, 0.5778], ["Ga", 0.1602, 0.3318, 0.5877], ["Ga", 0.3333, 0.6661, 0.5865], ["Ga", 0.3437, 0.1695, 0.5874], ["Ga", 0.4982, 0.4971, 0.5864], ["Ga", 0.6695, 0.8306, 0.5865], ["Ga", 0.5032, 0.0004, 0.5857], ["Ga", 0.6759, 0.3378, 0.5864], ["Ga", 0.8362, 0.6665, 0.5856], ["Ga", 0.8331, 0.1659, 0.5869], ["N", 0.1721, 0.6703, 0.571], ["N", 0.3389, 0.0036, 0.5715], ["N", 0.1732, 0.1691, 0.5733], ["N", 0.3303, 0.4967, 0.5727], ["N", 0.5039, 0.8328, 0.5728], ["N", 0.5057, 0.3349, 0.5726], ["N", 0.6682, 0.6651, 0.5725], ["N", 0.8349, 0.9985, 0.5721], ["N", 0.6689, 0.1663, 0.5721], ["N", 0.8377, 0.5039, 0.5712], ["N", 0.0027, 0.833, 0.5711], ["N", 0.9973, 0.3307, 0.5715], ["Ga", 0.1679, 0.6668, 0.5309], ["Ga", 0.3347, 0.0012, 0.5312], ["Ga", 0.1704, 0.1699, 0.5312], ["Ga", 0.3329, 0.4998, 0.5321], ["Ga", 0.5, 0.833, 0.5319], ["Ga", 0.5013, 0.3339, 0.5319], ["Ga", 0.6664, 0.6661, 0.5318], ["Ga", 0.8312, 0.9999, 0.5307], ["Ga", 0.6669, 0.1669, 0.5317], ["Ga", 0.8334, 0.4999, 0.5311], ["Ga", 0.9999, 0.8311, 0.5302], ["Ga", 0.9996, 0.3326, 0.5314], ["N", 0.0, 0.5, 0.5178], ["N", 0.1667, 0.8333, 0.5178], ["N", 0.0, 0.0, 0.5178], ["N", 0.1667, 0.3333, 0.5178], ["N", 0.3333, 0.6667, 0.5178], ["N", 0.3333, 0.1667, 0.5178], ["N", 0.5, 0.5, 0.5178], ["N", 0.6667, 0.8333, 0.5178], ["N", 0.5, 0.0, 0.5178], ["N", 0.6667, 0.3333, 0.5178], ["N", 0.8333, 0.6667, 0.5178], ["N", 0.8333, 0.1667, 0.5178], ["Ga", 0.0, 0.5, 0.4769], ["Ga", 0.1667, 0.8333, 0.4769], ["Ga", 0.0, 0.0, 0.4769], ["Ga", 0.1667, 0.3333, 0.4769], ["Ga", 0.3333, 0.6667, 0.4769], ["Ga", 0.3333, 0.1667, 0.4769], ["Ga", 0.5, 0.5, 0.4769], ["Ga", 0.6667, 0.8333, 0.4769], ["Ga", 0.5, 0.0, 0.4769], ["Ga", 0.6667, 0.3333, 0.4769], ["Ga", 0.8333, 0.6667, 0.4769], ["Ga", 0.8333, 0.1667, 0.4769], ["N", 0.1667, 0.6667, 0.4636], ["N", 0.3333, 1.0, 0.4636], ["N", 0.1667, 0.1667, 0.4636], ["N", 0.3333, 0.5, 0.4636], ["N", 0.5, 0.8333, 0.4636], ["N", 0.5, 0.3333, 0.4636], ["N", 0.6667, 0.6667, 0.4636], ["N", 0.8333, 1.0, 0.4636], ["N", 0.6667, 0.1667, 0.4636], ["N", 0.8333, 0.5, 0.4636], ["N", 0.0, 0.8333, 0.4636], ["N", 1.0, 0.3333, 0.4636], ["Ga", 0.1667, 0.6667, 0.4228], ["Ga", 0.3333, 1.0, 0.4228], ["Ga", 0.1667, 0.1667, 0.4228], ["Ga", 0.3333, 0.5, 0.4228], ["Ga", 0.5, 0.8333, 0.4228], ["Ga", 0.5, 0.3333, 0.4228], ["Ga", 0.6667, 0.6667, 0.4228], ["Ga", 0.8333, 1.0, 0.4228], ["Ga", 0.6667, 0.1667, 0.4228], ["Ga", 0.8333, 0.5, 0.4228], ["Ga", 0.0, 0.8333, 0.4228], ["Ga", 1.0, 0.3333, 0.4228], ["N", 0.0, 0.5, 0.4094], ["N", 0.1667, 0.8333, 0.4094], ["N", 0.0, 0.0, 0.4094], ["N", 0.1667, 0.3333, 0.4094], ["N", 0.3333, 0.6667, 0.4094], ["N", 0.3333, 0.1667, 0.4094], ["N", 0.5, 0.5, 0.4094], ["N", 0.6667, 0.8333, 0.4094], ["N", 0.5, 0.0, 0.4094], ["N", 0.6667, 0.3333, 0.4094], ["N", 0.8333, 0.6667, 0.4094], ["N", 0.8333, 0.1667, 0.4094], ["Ga", 0.0, 0.5, 0.3686], ["Ga", 0.1667, 0.8333, 0.3686], ["Ga", 0.0, 0.0, 0.3686], ["Ga", 0.1667, 0.3333, 0.3686], ["Ga", 0.3333, 0.6667, 0.3686], ["Ga", 0.3333, 0.1667, 0.3686], ["Ga", 0.5, 0.5, 0.3686], ["Ga", 0.6667, 0.8333, 0.3686], ["Ga", 0.5, 0.0, 0.3686], ["Ga", 0.6667, 0.3333, 0.3686], ["Ga", 0.8333, 0.6667, 0.3686], ["Ga", 0.8333, 0.1667, 0.3686], ["N", 0.1667, 0.6667, 0.3552], ["N", 0.3333, 1.0, 0.3552], ["N", 0.1667, 0.1667, 0.3552], ["N", 0.3333, 0.5, 0.3552], ["N", 0.5, 0.8333, 0.3552], ["N", 0.5, 0.3333, 0.3552], ["N", 0.6667, 0.6667, 0.3552], ["N", 0.8333, 1.0, 0.3552], ["N", 0.6667, 0.1667, 0.3552], ["N", 0.8333, 0.5, 0.3552], ["N", 0.0, 0.8333, 0.3552], ["N", 1.0, 0.3333, 0.3552], ["H", 0.3333, 1.0, 0.3339], ["H", 0.1667, 0.1667, 0.3339], ["H", 0.3333, 0.5, 0.3339], ["H", 0.5, 0.8333, 0.3339], ["H", 0.6667, 0.6667, 0.3339], ["H", 0.6667, 0.1667, 0.3339], ["H", 0.8333, 0.5, 0.3339], ["H", 0.0, 0.8333, 0.3339], ["H", 1.0, 0.3333, 0.3339], ["Ga", 0.9974, 0.5004, 0.0001], ["Ga", 0.1654, 0.8344, 0.0002], ["Ga", 0.0027, 0.0039, 0.9996], ["Ga", 0.1658, 0.3366, 0.9985], ["Ga", 0.3328, 0.6707, 0.0012], ["Ga", 0.3349, 0.171, 0.0004], ["Ga", 0.5037, 0.5046, 0.0004], ["Ga", 0.6725, 0.8402, 0.9989], ["Ga", 0.503, 0.0012, 0.9995], ["Ga", 0.6667, 0.3325, 0.9998], ["Ga", 0.8375, 0.6748, 0.0013], ["Ga", 0.8382, 0.1688, 0.0028], ["N", 0.1642, 0.6678, 0.0136], ["N", 0.3364, 0.003, 0.0126], ["N", 0.1692, 0.1726, 0.013], ["N", 0.3335, 0.5011, 0.0128], ["N", 0.5028, 0.8369, 0.0133], ["N", 0.5025, 0.3368, 0.0131], ["N", 0.6677, 0.6712, 0.0134], ["N", 0.8365, 0.0012, 0.0142], ["N", 0.6675, 0.1671, 0.0135], ["N", 0.8311, 0.5014, 0.0133], ["N", 0.0041, 0.8399, 0.0144], ["N", 0.0043, 0.3384, 0.014], ["Ga", 0.1661, 0.6668, 0.0541], ["Ga", 0.3338, 0.0002, 0.0537], ["Ga", 0.1667, 0.1675, 0.0538], ["Ga", 0.3329, 0.4995, 0.0537], ["Ga", 0.501, 0.8341, 0.0539], ["Ga", 0.5006, 0.334, 0.054], ["Ga", 0.6668, 0.6676, 0.054], ["Ga", 0.8337, 0.9991, 0.0544], ["Ga", 0.6663, 0.1666, 0.0542], ["Ga", 0.8331, 0.5001, 0.054], ["Ga", 0.0009, 0.8346, 0.0544], ["Ga", 0.0016, 0.3347, 0.0544], ["N", 0.0, 0.5, 0.0675], ["N", 0.1667, 0.8333, 0.0675], ["N", 0.0, 0.0, 0.0675], ["N", 0.1667, 0.3333, 0.0675], ["N", 0.3333, 0.6667, 0.0675], ["N", 0.3333, 0.1667, 0.0675], ["N", 0.5, 0.5, 0.0675], ["N", 0.6667, 0.8333, 0.0675], ["N", 0.5, 0.0, 0.0675], ["N", 0.6667, 0.3333, 0.0675], ["N", 0.8333, 0.6667, 0.0675], ["N", 0.8333, 0.1667, 0.0675], ["Ga", 0.0, 0.5, 0.1084], ["Ga", 0.1667, 0.8333, 0.1084], ["Ga", 0.0, 0.0, 0.1084], ["Ga", 0.1667, 0.3333, 0.1084], ["Ga", 0.3333, 0.6667, 0.1084], ["Ga", 0.3333, 0.1667, 0.1084], ["Ga", 0.5, 0.5, 0.1084], ["Ga", 0.6667, 0.8333, 0.1084], ["Ga", 0.5, 0.0, 0.1084], ["Ga", 0.6667, 0.3333, 0.1084], ["Ga", 0.8333, 0.6667, 0.1084], ["Ga", 0.8333, 0.1667, 0.1084], ["N", 0.1667, 0.6667, 0.1217], ["N", 0.3333, 1.0, 0.1217], ["N", 0.1667, 0.1667, 0.1217], ["N", 0.3333, 0.5, 0.1217], ["N", 0.5, 0.8333, 0.1217], ["N", 0.5, 0.3333, 0.1217], ["N", 0.6667, 0.6667, 0.1217], ["N", 0.8333, 1.0, 0.1217], ["N", 0.6667, 0.1667, 0.1217], ["N", 0.8333, 0.5, 0.1217], ["N", 0.0, 0.8333, 0.1217], ["N", 1.0, 0.3333, 0.1217], ["Ga", 0.1667, 0.6667, 0.1625], ["Ga", 0.3333, 1.0, 0.1625], ["Ga", 0.1667, 0.1667, 0.1625], ["Ga", 0.3333, 0.5, 0.1625], ["Ga", 0.5, 0.8333, 0.1625], ["Ga", 0.5, 0.3333, 0.1625], ["Ga", 0.6667, 0.6667, 0.1625], ["Ga", 0.8333, 1.0, 0.1625], ["Ga", 0.6667, 0.1667, 0.1625], ["Ga", 0.8333, 0.5, 0.1625], ["Ga", 0.0, 0.8333, 0.1625], ["Ga", 1.0, 0.3333, 0.1625], ["N", 0.0, 0.5, 0.1759], ["N", 0.1667, 0.8333, 0.1759], ["N", 0.0, 0.0, 0.1759], ["N", 0.1667, 0.3333, 0.1759], ["N", 0.3333, 0.6667, 0.1759], ["N", 0.3333, 0.1667, 0.1759], ["N", 0.5, 0.5, 0.1759], ["N", 0.6667, 0.8333, 0.1759], ["N", 0.5, 0.0, 0.1759], ["N", 0.6667, 0.3333, 0.1759], ["N", 0.8333, 0.6667, 0.1759], ["N", 0.8333, 0.1667, 0.1759], ["Ga", 0.0, 0.5, 0.2167], ["Ga", 0.1667, 0.8333, 0.2167], ["Ga", 0.0, 0.0, 0.2167], ["Ga", 0.1667, 0.3333, 0.2167], ["Ga", 0.3333, 0.6667, 0.2167], ["Ga", 0.3333, 0.1667, 0.2167], ["Ga", 0.5, 0.5, 0.2167], ["Ga", 0.6667, 0.8333, 0.2167], ["Ga", 0.5, 0.0, 0.2167], ["Ga", 0.6667, 0.3333, 0.2167], ["Ga", 0.8333, 0.6667, 0.2167], ["Ga", 0.8333, 0.1667, 0.2167], ["N", 0.1667, 0.6667, 0.2301], ["N", 0.3333, 1.0, 0.2301], ["N", 0.1667, 0.1667, 0.2301], ["N", 0.3333, 0.5, 0.2301], ["N", 0.5, 0.8333, 0.2301], ["N", 0.5, 0.3333, 0.2301], ["N", 0.6667, 0.6667, 0.2301], ["N", 0.8333, 1.0, 0.2301], ["N", 0.6667, 0.1667, 0.2301], ["N", 0.8333, 0.5, 0.2301], ["N", 0.0, 0.8333, 0.2301], ["N", 1.0, 0.3333, 0.2301], ["H", 0.3333, 1.0, 0.2513], ["H", 0.1667, 0.1667, 0.2513], ["H", 0.3333, 0.5, 0.2513], ["H", 0.5, 0.8333, 0.2513], ["H", 0.6667, 0.6667, 0.2513], ["H", 0.6667, 0.1667, 0.2513], ["H", 0.8333, 0.5, 0.2513], ["H", 0.0, 0.8333, 0.2513], ["H", 1.0, 0.3333, 0.2513], ["O", 0.7951, 0.2441, 0.8439], ["In", 0.018, 0.675, 0.6428], ["O", 0.317, 0.3491, 0.6863], ["In", 0.4387, 0.7572, 0.8262], ["O", 0.3453, 0.0894, 0.7597], ["O", 0.8347, 0.146, 0.6246], ["O", 0.1215, 0.4118, 0.7966], ["O", 0.1481, 0.1031, 0.7994], ["O", 0.7107, 0.345, 0.6237], ["O", 0.7721, 0.4081, 0.9], ["O", 0.641, 0.9561, 0.6774], ["O", 0.1662, 0.8454, 0.9619], ["O", 0.1931, 0.2872, 0.8505], ["O", 0.5282, 0.9709, 0.8201], ["In", 0.9571, 0.335, 0.7641], ["O", 0.0131, 0.0168, 0.9616], ["O", 0.7943, 0.7124, 0.9079], ["Y", 0.1082, 0.6099, 0.7031], ["O", 0.9404, 0.6353, 0.7265], ["In", 0.0653, 0.2228, 0.8164], ["O", 0.6768, 0.8548, 0.9607], ["O", 0.692, 0.5363, 0.8447], ["O", 0.5204, 0.2276, 0.8076], ["O", 0.9643, 0.8936, 0.7486], ["O", 0.0442, 0.6717, 0.9122], ["Y", 0.0155, 0.9057, 0.8212], ["In", 0.6151, 0.7948, 0.7061], ["O", 0.5431, 0.33, 0.7286], ["O", 0.1383, 0.4848, 0.7379], ["Y", 0.0972, 0.5926, 0.8133], ["O", 0.678, 0.5173, 0.786], ["O", 0.6912, 0.9585, 0.7354], ["In", 0.5577, 0.1847, 0.646], ["Y", 0.9322, 0.342, 0.6499], ["O", 0.984, 0.4945, 0.9617], ["O", 0.8619, 0.1298, 0.7944], ["Y", 0.2779, 0.4737, 0.8754], ["O", 0.9683, 0.5502, 0.8531], ["O", 0.0873, 0.4096, 0.8992], ["In", 0.2304, 0.0041, 0.651], ["O", 0.7943, 0.8184, 0.6851], ["O", 0.4922, 0.4991, 0.6244], ["O", 0.5085, 0.0144, 0.9591], ["O", 0.0051, 0.1769, 0.7475], ["Y", 0.1239, 0.2949, 0.708], ["O", 0.3683, 0.1696, 0.6255], ["Y", 0.3651, 0.009, 0.8041], ["In", 0.4756, 0.4734, 0.7116], ["In", 0.8334, 0.5976, 0.877], ["O", 0.1373, 0.4607, 0.6785], ["O", 0.1709, 0.8458, 0.6217], ["In", 0.5057, 0.8335, 0.6449], ["O", 0.3318, 0.6782, 0.9633], ["O", 0.0418, 0.9835, 0.6601], ["O", 0.8087, 0.2935, 0.7339], ["O", 0.5049, 0.5115, 0.9611], ["O", 0.671, 0.3237, 0.9608], ["O", 0.3012, 0.7243, 0.792], ["In", 0.7462, 0.125, 0.7064], ["O", 0.136, 0.8, 0.6801], ["Y", 0.3062, 0.4746, 0.6491], ["O", 0.3151, 0.307, 0.8996], ["Y", 0.82, 0.5179, 0.9399], ["Y", 0.16, 0.7855, 0.8732], ["O", 0.236, 0.9705, 0.9048], ["Y", 0.9966, 0.8645, 0.702], ["Y", 0.4846, 0.3295, 0.7722], ["O", 0.2353, 0.9742, 0.8432], ["O", 0.006, 0.0357, 0.9053], ["O", 0.1327, 0.3232, 0.6251], ["O", 0.0576, 0.7613, 0.7993], ["O", 0.3398, 0.669, 0.6249], ["Y", 0.6687, 0.6367, 0.65], ["In", 0.3775, 0.1394, 0.7147], ["O", 0.8508, 0.175, 0.9651], ["Y", 0.1906, 0.1178, 0.8759], ["In", 0.6959, 0.1679, 0.941], ["In", 0.8934, 0.3359, 0.8807], ["O", 0.9294, 0.5216, 0.6748], ["O", 0.0234, 0.5175, 0.6211], ["In", 0.5115, 0.694, 0.9436], ["O", 0.6822, 0.8306, 0.6255], ["O", 0.4876, 0.665, 0.6731], ["In", 0.3339, 0.0083, 0.9426], ["O", 0.8498, 0.6808, 0.6241], ["O", 0.7111, 0.2504, 0.6782], ["Y", 0.8217, 0.8891, 0.8797], ["O", 0.8109, 0.1505, 0.9086], ["O", 0.8166, 0.8188, 0.7953], ["O", 0.1696, 0.088, 0.7135], ["O", 0.266, 0.6676, 0.8542], ["Y", 0.3188, 0.5502, 0.7679], ["O", 0.3741, 0.5981, 0.9124], ["O", 0.9012, 0.4669, 0.7885], ["Y", 0.7314, 0.3852, 0.8204], ["In", 0.8385, 0.9767, 0.7636], ["Y", 0.1584, 0.5686, 0.9338], ["In", 0.6525, 0.6526, 0.8161], ["Y", 0.0021, 0.8529, 0.9335], ["O", 0.3131, 0.349, 0.754], ["In", 0.737, 0.0416, 0.83], ["O", 0.9306, 0.1767, 0.6837], ["O", 0.931, 0.0397, 0.8447], ["O", 0.4049, 0.0727, 0.6776], ["Y", 0.8908, 0.6707, 0.7685], ["Y", 0.7603, 0.4311, 0.7057], ["O", 0.9721, 0.8206, 0.8647], ["In", 0.155, 0.1087, 0.7564], ["O", 0.4997, 0.638, 0.7362], ["O", 0.6456, 0.8214, 0.8465], ["O", 0.8587, 0.6955, 0.9638], ["O", 0.3448, 0.1822, 0.9614], ["In", 0.9819, 0.1585, 0.9365], ["O", 0.6492, 0.5251, 0.6877], ["O", 0.1616, 0.3382, 0.958], ["In", 0.3427, 0.3469, 0.9404], ["O", 0.5024, 0.9971, 0.6244], ["O", 0.4459, 0.5829, 0.8094], ["Y", 0.8592, 0.0024, 0.6534]]}, "structure_after_r2scan": {"lattice_angstrom": [[9.567, 5.524, 0.0], [-9.567, 5.524, 0.0], [0.0, 0.0, 47.938]], "sites_fractional": [["Ga", 0.0022, 0.4998, 0.5839], ["Ga", 0.1711, 0.8341, 0.5843], ["Ga", 0.0023, 0.9989, 0.5781], ["Ga", 0.1585, 0.3288, 0.587], ["Ga", 0.3306, 0.6632, 0.5859], ["Ga", 0.3401, 0.1665, 0.5872], ["Ga", 0.4945, 0.4946, 0.5864], ["Ga", 0.6663, 0.8283, 0.5863], ["Ga", 0.5007, 0.9981, 0.5855], ["Ga", 0.6733, 0.3347, 0.5865], ["Ga", 0.8325, 0.6638, 0.5855], ["Ga", 0.8312, 0.1636, 0.5866], ["N", 0.1689, 0.6677, 0.5711], ["N", 0.3358, 0.0005, 0.5716], ["N", 0.1712, 0.1665, 0.5728], ["N", 0.3282, 0.4948, 0.5724], ["N", 0.5014, 0.8307, 0.5727], ["N", 0.5033, 0.3326, 0.5728], ["N", 0.6649, 0.6627, 0.5726], ["N", 0.8326, 0.9962, 0.5722], ["N", 0.6667, 0.1641, 0.5721], ["N", 0.8352, 0.5012, 0.5714], ["N", 0.0001, 0.8306, 0.5714], ["N", 0.9952, 0.3288, 0.5715], ["Ga", 0.1674, 0.6666, 0.531], ["Ga", 0.3343, 0.0007, 0.5313], ["Ga", 0.17, 0.1695, 0.5311], ["Ga", 0.3327, 0.4996, 0.5319], ["Ga", 0.4997, 0.8329, 0.5318], ["Ga", 0.5011, 0.3336, 0.532], ["Ga", 0.666, 0.6658, 0.5318], ["Ga", 0.831, 0.9997, 0.5308], ["Ga", 0.6666, 0.1667, 0.5317], ["Ga", 0.8331, 0.4996, 0.5312], ["Ga", 0.9998, 0.8309, 0.5303], ["Ga", 0.9994, 0.3326, 0.5314], ["N", 0.0, 0.5, 0.5178], ["N", 0.1667, 0.8333, 0.5178], ["N", 0.0, 0.0, 0.5178], ["N", 0.1667, 0.3333, 0.5178], ["N", 0.3333, 0.6667, 0.5178], ["N", 0.3333, 0.1667, 0.5178], ["N", 0.5, 0.5, 0.5178], ["N", 0.6667, 0.8333, 0.5178], ["N", 0.5, 0.0, 0.5178], ["N", 0.6667, 0.3333, 0.5178], ["N", 0.8333, 0.6667, 0.5178], ["N", 0.8333, 0.1667, 0.5178], ["Ga", 0.0, 0.5, 0.4769], ["Ga", 0.1667, 0.8333, 0.4769], ["Ga", 0.0, 0.0, 0.4769], ["Ga", 0.1667, 0.3333, 0.4769], ["Ga", 0.3333, 0.6667, 0.4769], ["Ga", 0.3333, 0.1667, 0.4769], ["Ga", 0.5, 0.5, 0.4769], ["Ga", 0.6667, 0.8333, 0.4769], ["Ga", 0.5, 0.0, 0.4769], ["Ga", 0.6667, 0.3333, 0.4769], ["Ga", 0.8333, 0.6667, 0.4769], ["Ga", 0.8333, 0.1667, 0.4769], ["N", 0.1667, 0.6667, 0.4636], ["N", 0.3333, 1.0, 0.4636], ["N", 0.1667, 0.1667, 0.4636], ["N", 0.3333, 0.5, 0.4636], ["N", 0.5, 0.8333, 0.4636], ["N", 0.5, 0.3333, 0.4636], ["N", 0.6667, 0.6667, 0.4636], ["N", 0.8333, 1.0, 0.4636], ["N", 0.6667, 0.1667, 0.4636], ["N", 0.8333, 0.5, 0.4636], ["N", 0.0, 0.8333, 0.4636], ["N", 1.0, 0.3333, 0.4636], ["Ga", 0.1667, 0.6667, 0.4228], ["Ga", 0.3333, 1.0, 0.4228], ["Ga", 0.1667, 0.1667, 0.4228], ["Ga", 0.3333, 0.5, 0.4228], ["Ga", 0.5, 0.8333, 0.4228], ["Ga", 0.5, 0.3333, 0.4228], ["Ga", 0.6667, 0.6667, 0.4228], ["Ga", 0.8333, 1.0, 0.4228], ["Ga", 0.6667, 0.1667, 0.4228], ["Ga", 0.8333, 0.5, 0.4228], ["Ga", 0.0, 0.8333, 0.4228], ["Ga", 1.0, 0.3333, 0.4228], ["N", 0.0, 0.5, 0.4094], ["N", 0.1667, 0.8333, 0.4094], ["N", 0.0, 0.0, 0.4094], ["N", 0.1667, 0.3333, 0.4094], ["N", 0.3333, 0.6667, 0.4094], ["N", 0.3333, 0.1667, 0.4094], ["N", 0.5, 0.5, 0.4094], ["N", 0.6667, 0.8333, 0.4094], ["N", 0.5, 0.0, 0.4094], ["N", 0.6667, 0.3333, 0.4094], ["N", 0.8333, 0.6667, 0.4094], ["N", 0.8333, 0.1667, 0.4094], ["Ga", 0.0, 0.5, 0.3686], ["Ga", 0.1667, 0.8333, 0.3686], ["Ga", 0.0, 0.0, 0.3686], ["Ga", 0.1667, 0.3333, 0.3686], ["Ga", 0.3333, 0.6667, 0.3686], ["Ga", 0.3333, 0.1667, 0.3686], ["Ga", 0.5, 0.5, 0.3686], ["Ga", 0.6667, 0.8333, 0.3686], ["Ga", 0.5, 0.0, 0.3686], ["Ga", 0.6667, 0.3333, 0.3686], ["Ga", 0.8333, 0.6667, 0.3686], ["Ga", 0.8333, 0.1667, 0.3686], ["N", 0.1667, 0.6667, 0.3552], ["N", 0.3333, 1.0, 0.3552], ["N", 0.1667, 0.1667, 0.3552], ["N", 0.3333, 0.5, 0.3552], ["N", 0.5, 0.8333, 0.3552], ["N", 0.5, 0.3333, 0.3552], ["N", 0.6667, 0.6667, 0.3552], ["N", 0.8333, 1.0, 0.3552], ["N", 0.6667, 0.1667, 0.3552], ["N", 0.8333, 0.5, 0.3552], ["N", 0.0, 0.8333, 0.3552], ["N", 1.0, 0.3333, 0.3552], ["H", 0.3333, 1.0, 0.3339], ["H", 0.1667, 0.1667, 0.3339], ["H", 0.3333, 0.5, 0.3339], ["H", 0.5, 0.8333, 0.3339], ["H", 0.6667, 0.6667, 0.3339], ["H", 0.6667, 0.1667, 0.3339], ["H", 0.8333, 0.5, 0.3339], ["H", 0.0, 0.8333, 0.3339], ["H", 1.0, 0.3333, 0.3339], ["Ga", 0.9955, 0.4994, 0.0005], ["Ga", 0.1633, 0.8337, 0.0002], ["Ga", 0.0012, 0.0032, 0.9993], ["Ga", 0.1642, 0.3357, 0.9984], ["Ga", 0.331, 0.6697, 0.0009], ["Ga", 0.3333, 0.1706, 0.0], ["Ga", 0.5023, 0.5031, 0.0005], ["Ga", 0.6705, 0.8394, 0.9986], ["Ga", 0.5005, 0.0001, 0.9993], ["Ga", 0.6649, 0.3308, 0.9999], ["Ga", 0.8352, 0.6733, 0.0014], ["Ga", 0.8371, 0.1682, 0.0022], ["N", 0.1631, 0.6674, 0.0136], ["N", 0.3346, 0.0026, 0.0124], ["N", 0.1677, 0.1717, 0.0128], ["N", 0.3322, 0.5005, 0.0127], ["N", 0.501, 0.8359, 0.013], ["N", 0.501, 0.3353, 0.0131], ["N", 0.6662, 0.6708, 0.0133], ["N", 0.835, 0.0005, 0.0139], ["N", 0.6661, 0.1654, 0.0133], ["N", 0.8293, 0.5003, 0.0135], ["N", 0.0021, 0.8391, 0.0143], ["N", 0.0027, 0.3371, 0.0139], ["Ga", 0.166, 0.6668, 0.0542], ["Ga", 0.3337, 0.0003, 0.0537], ["Ga", 0.1664, 0.1675, 0.0537], ["Ga", 0.3326, 0.4994, 0.0537], ["Ga", 0.5008, 0.8341, 0.0538], ["Ga", 0.5003, 0.3337, 0.054], ["Ga", 0.6666, 0.6676, 0.054], ["Ga", 0.8335, 0.9991, 0.0542], ["Ga", 0.6662, 0.1663, 0.0542], ["Ga", 0.8327, 0.4999, 0.0541], ["Ga", 0.0006, 0.8346, 0.0544], ["Ga", 0.0013, 0.3343, 0.0544], ["N", 0.0, 0.5, 0.0675], ["N", 0.1667, 0.8333, 0.0675], ["N", 0.0, 0.0, 0.0675], ["N", 0.1667, 0.3333, 0.0675], ["N", 0.3333, 0.6667, 0.0675], ["N", 0.3333, 0.1667, 0.0675], ["N", 0.5, 0.5, 0.0675], ["N", 0.6667, 0.8333, 0.0675], ["N", 0.5, 0.0, 0.0675], ["N", 0.6667, 0.3333, 0.0675], ["N", 0.8333, 0.6667, 0.0675], ["N", 0.8333, 0.1667, 0.0675], ["Ga", 0.0, 0.5, 0.1084], ["Ga", 0.1667, 0.8333, 0.1084], ["Ga", 0.0, 0.0, 0.1084], ["Ga", 0.1667, 0.3333, 0.1084], ["Ga", 0.3333, 0.6667, 0.1084], ["Ga", 0.3333, 0.1667, 0.1084], ["Ga", 0.5, 0.5, 0.1084], ["Ga", 0.6667, 0.8333, 0.1084], ["Ga", 0.5, 0.0, 0.1084], ["Ga", 0.6667, 0.3333, 0.1084], ["Ga", 0.8333, 0.6667, 0.1084], ["Ga", 0.8333, 0.1667, 0.1084], ["N", 0.1667, 0.6667, 0.1217], ["N", 0.3333, 1.0, 0.1217], ["N", 0.1667, 0.1667, 0.1217], ["N", 0.3333, 0.5, 0.1217], ["N", 0.5, 0.8333, 0.1217], ["N", 0.5, 0.3333, 0.1217], ["N", 0.6667, 0.6667, 0.1217], ["N", 0.8333, 1.0, 0.1217], ["N", 0.6667, 0.1667, 0.1217], ["N", 0.8333, 0.5, 0.1217], ["N", 0.0, 0.8333, 0.1217], ["N", 1.0, 0.3333, 0.1217], ["Ga", 0.1667, 0.6667, 0.1625], ["Ga", 0.3333, 1.0, 0.1625], ["Ga", 0.1667, 0.1667, 0.1625], ["Ga", 0.3333, 0.5, 0.1625], ["Ga", 0.5, 0.8333, 0.1625], ["Ga", 0.5, 0.3333, 0.1625], ["Ga", 0.6667, 0.6667, 0.1625], ["Ga", 0.8333, 1.0, 0.1625], ["Ga", 0.6667, 0.1667, 0.1625], ["Ga", 0.8333, 0.5, 0.1625], ["Ga", 0.0, 0.8333, 0.1625], ["Ga", 1.0, 0.3333, 0.1625], ["N", 0.0, 0.5, 0.1759], ["N", 0.1667, 0.8333, 0.1759], ["N", 0.0, 0.0, 0.1759], ["N", 0.1667, 0.3333, 0.1759], ["N", 0.3333, 0.6667, 0.1759], ["N", 0.3333, 0.1667, 0.1759], ["N", 0.5, 0.5, 0.1759], ["N", 0.6667, 0.8333, 0.1759], ["N", 0.5, 0.0, 0.1759], ["N", 0.6667, 0.3333, 0.1759], ["N", 0.8333, 0.6667, 0.1759], ["N", 0.8333, 0.1667, 0.1759], ["Ga", 0.0, 0.5, 0.2167], ["Ga", 0.1667, 0.8333, 0.2167], ["Ga", 0.0, 0.0, 0.2167], ["Ga", 0.1667, 0.3333, 0.2167], ["Ga", 0.3333, 0.6667, 0.2167], ["Ga", 0.3333, 0.1667, 0.2167], ["Ga", 0.5, 0.5, 0.2167], ["Ga", 0.6667, 0.8333, 0.2167], ["Ga", 0.5, 0.0, 0.2167], ["Ga", 0.6667, 0.3333, 0.2167], ["Ga", 0.8333, 0.6667, 0.2167], ["Ga", 0.8333, 0.1667, 0.2167], ["N", 0.1667, 0.6667, 0.2301], ["N", 0.3333, 1.0, 0.2301], ["N", 0.1667, 0.1667, 0.2301], ["N", 0.3333, 0.5, 0.2301], ["N", 0.5, 0.8333, 0.2301], ["N", 0.5, 0.3333, 0.2301], ["N", 0.6667, 0.6667, 0.2301], ["N", 0.8333, 1.0, 0.2301], ["N", 0.6667, 0.1667, 0.2301], ["N", 0.8333, 0.5, 0.2301], ["N", 0.0, 0.8333, 0.2301], ["N", 1.0, 0.3333, 0.2301], ["H", 0.3333, 1.0, 0.2513], ["H", 0.1667, 0.1667, 0.2513], ["H", 0.3333, 0.5, 0.2513], ["H", 0.5, 0.8333, 0.2513], ["H", 0.6667, 0.6667, 0.2513], ["H", 0.6667, 0.1667, 0.2513], ["H", 0.8333, 0.5, 0.2513], ["H", 0.0, 0.8333, 0.2513], ["H", 1.0, 0.3333, 0.2513], ["O", 0.783, 0.2305, 0.8442], ["In", 0.0062, 0.6678, 0.6432], ["O", 0.2987, 0.34, 0.686], ["In", 0.4228, 0.7392, 0.8278], ["O", 0.3249, 0.0698, 0.7597], ["O", 0.8303, 0.1418, 0.6244], ["O", 0.1057, 0.3983, 0.7972], ["O", 0.1269, 0.0895, 0.7993], ["O", 0.7028, 0.3351, 0.624], ["O", 0.7577, 0.3935, 0.9005], ["O", 0.6252, 0.9468, 0.6781], ["O", 0.1606, 0.8442, 0.9619], ["O", 0.1805, 0.2708, 0.8506], ["O", 0.5133, 0.9526, 0.8212], ["In", 0.9417, 0.3217, 0.7645], ["O", 0.0078, 0.0133, 0.9611], ["O", 0.7824, 0.6987, 0.9082], ["Y", 0.0875, 0.5972, 0.7037], ["O", 0.9199, 0.6231, 0.7268], ["In", 0.0472, 0.2089, 0.8173], ["O", 0.6717, 0.8524, 0.9601], ["O", 0.6761, 0.5145, 0.8445], ["O", 0.506, 0.2055, 0.8065], ["O", 0.9464, 0.8799, 0.749], ["O", 0.0323, 0.6569, 0.9126], ["Y", 0.0005, 0.8919, 0.8214], ["In", 0.5989, 0.7836, 0.7063], ["O", 0.5231, 0.3145, 0.7288], ["O", 0.1232, 0.4743, 0.7384], ["Y", 0.0808, 0.5785, 0.814], ["O", 0.658, 0.4984, 0.786], ["O", 0.674, 0.9461, 0.7361], ["In", 0.5447, 0.1764, 0.6461], ["Y", 0.9123, 0.3338, 0.6503], ["O", 0.9797, 0.4908, 0.9623], ["O", 0.8439, 0.1148, 0.7949], ["Y", 0.2631, 0.4544, 0.8762], ["O", 0.9575, 0.5376, 0.8542], ["O", 0.0732, 0.3895, 0.9004], ["In", 0.2168, 0.9973, 0.6511], ["O", 0.7793, 0.8091, 0.6856], ["O", 0.4824, 0.4942, 0.6244], ["O", 0.5014, 0.0105, 0.9587], ["O", 0.9862, 0.1632, 0.7473], ["Y", 0.1079, 0.287, 0.708], ["O", 0.3583, 0.161, 0.6254], ["Y", 0.3482, 0.9847, 0.8037], ["In", 0.4575, 0.4589, 0.7117], ["In", 0.8161, 0.581, 0.8771], ["O", 0.119, 0.4516, 0.6785], ["O", 0.163, 0.8381, 0.6222], ["In", 0.4948, 0.8259, 0.6448], ["O", 0.3276, 0.6733, 0.9627], ["O", 0.0253, 0.9696, 0.6598], ["O", 0.7969, 0.2847, 0.7338], ["O", 0.5038, 0.5078, 0.9613], ["O", 0.6678, 0.3191, 0.9609], ["O", 0.2866, 0.7145, 0.7935], ["In", 0.7312, 0.1141, 0.7068], ["O", 0.1216, 0.7895, 0.6811], ["Y", 0.2923, 0.4677, 0.649], ["O", 0.3053, 0.2918, 0.8996], ["Y", 0.8158, 0.5122, 0.9401], ["Y", 0.1441, 0.7688, 0.8738], ["O", 0.2246, 0.9566, 0.9046], ["Y", 0.9803, 0.8531, 0.7023], ["Y", 0.4643, 0.3108, 0.7727], ["O", 0.2184, 0.9559, 0.8428], ["O", 0.995, 0.0235, 0.9049], ["O", 0.1296, 0.3138, 0.6242], ["O", 0.0416, 0.7468, 0.7995], ["O", 0.3318, 0.6621, 0.6242], ["Y", 0.6572, 0.6295, 0.6501], ["In", 0.3597, 0.1208, 0.7153], ["O", 0.8478, 0.1735, 0.9644], ["Y", 0.1819, 0.1032, 0.8763], ["In", 0.6893, 0.1617, 0.9409], ["In", 0.8801, 0.3228, 0.8812], ["O", 0.9097, 0.5131, 0.675], ["O", 0.0136, 0.51, 0.6216], ["In", 0.5078, 0.687, 0.9437], ["O", 0.6733, 0.8252, 0.6255], ["O", 0.4749, 0.657, 0.6729], ["In", 0.327, 0.0064, 0.9424], ["O", 0.8388, 0.6736, 0.6241], ["O", 0.6959, 0.2407, 0.6785], ["Y", 0.8079, 0.8746, 0.8805], ["O", 0.7976, 0.136, 0.9081], ["O", 0.7988, 0.8006, 0.7957], ["O", 0.1541, 0.0763, 0.7135], ["O", 0.2514, 0.6494, 0.8557], ["Y", 0.303, 0.5373, 0.7682], ["O", 0.3657, 0.5725, 0.9137], ["O", 0.8856, 0.454, 0.789], ["Y", 0.713, 0.3636, 0.82], ["In", 0.8219, 0.9632, 0.7642], ["Y", 0.1504, 0.5535, 0.9347], ["In", 0.6353, 0.6336, 0.8167], ["Y", 0.9945, 0.8457, 0.934], ["O", 0.2952, 0.3353, 0.7541], ["In", 0.7216, 0.0257, 0.8309], ["O", 0.9156, 0.1681, 0.6839], ["O", 0.9121, 0.0232, 0.8449], ["O", 0.3906, 0.0628, 0.6776], ["Y", 0.8729, 0.6566, 0.769], ["Y", 0.7415, 0.4195, 0.7061], ["O", 0.9553, 0.8034, 0.8646], ["In", 0.1367, 0.0961, 0.7564], ["O", 0.4801, 0.6243, 0.7361], ["O", 0.63, 0.8014, 0.8474], ["O", 0.8524, 0.6896, 0.9638], ["O", 0.3393, 0.1812, 0.9609], ["In", 0.9768, 0.1541, 0.9357], ["O", 0.6296, 0.5111, 0.6875], ["O", 0.1571, 0.3376, 0.9578], ["In", 0.3393, 0.3487, 0.9399], ["O", 0.4985, 0.9925, 0.6241], ["O", 0.4303, 0.569, 0.8092], ["Y", 0.8466, 0.9955, 0.6535]]}, "definitions": "The barrier for holes is the channel's valence edge less the insulator's, and that for electrons is the insulator's conduction edge less the channel's. By our own rule, the glass's valence edge passes over one filled level for every 20 anions, which in oxides usually puts it 0.2 to 0.7 eV under the highest, and with nitrogen can put it further. Its conduction edge passes over up to as many empty levels that are spread over fewer than ten atoms.", "run_times": ["r²SCAN and HSE06 on the channel's crystal (4 atoms): 11 s on 16 vCPUs (Intel Xeon).", "melt, quench and vibrations of the glass with PET-MAD, 6 runs (105 atoms): 1,667 to 2,089 s each on 4 vCPUs (AMD EPYC).", "r²SCAN relaxation of the glass in the DFT code, 6 runs (105 atoms): 110 to 444 s each on 16 vCPUs (AMD EPYC, Intel Xeon).", "levels of the glass in the DFT code, once with HSE06 and twice with dielectric-dependent PBE0, 6 runs (105 atoms): 221 to 501 s each on 16 vCPUs (AMD EPYC, Intel Xeon).", "melt and quench of the insulator on the channel with PET-MAD, 10 runs (287 atoms): 706 to 2,665 s each on 16 vCPUs (AMD EPYC, Intel Xeon).", "r²SCAN relaxation of the stack in the DFT code, 10 runs (377 atoms): 378 to 695 s each on 16 vCPUs (AMD EPYC)."]}